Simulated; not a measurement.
{"formula": "SrLaGa", "space_group": "Pnma", "property": "optical response and colour of a metal", "method": {"name": "r²SCAN", "program": "dft", "known_error": "In our tests on 21 metals, its reflectance near 633 nm missed the measured one by 4 percentage points in the median, but by 19 to 28 in copper, TiN and AuAl₂, and in an earlier test by 38 in VN."}, "notes": ["The spectrum is that of independent particles, without local fields or spin–orbit coupling. The free electrons' damping isn't calculated, but taken as 0.1 eV. The transitions between bands are smeared by 0.1 eV, and their lifetimes, which would smooth peaks and dips, are left out.", "A reflectance is a flat surface's at normal incidence, and the colour is that of its mirror reflection in daylight. They and ε are means over polarisations. The film is free-standing and has that mean ε, and the sunlight is AM1.5G. The sphere is far smaller than the wavelength, and a value for a range is a mean over photon energy.", "r²SCAN misplaces the f levels of La, so the transitions from or to them are unreliable."], "caution": "Some of these results are doubtful; see the notes after them.", "structure": {"cell": {"a": 8.074, "b": 5.339, "c": 9.183}, "sites": [["Sr", "4c", 0.016, 0.25, 0.1888], ["La", "4c", 0.169, 0.25, 0.5889], ["Ga", "4c", 0.2834, 0.25, 0.9114]], "relaxed_in": "r²SCAN", "starting_structure": "a calculated one from the Alexandria database"}, "values": {"unscreened_plasma_energy_of_free_electrons_eV": null, "polarisation_of_plasmon_and_onset": "none, as they are those of the mean ε", "lowest_plasmon_eV": null, "interband_onset_eV": null, "reflectance_percent": {"450 nm": 56, "550 nm": 57, "633 nm": 55, "650 nm": 55}, "permittivity_at_633_nm": {"ε1": 0.78, "ε2": 22}, "interband_ε2": {"0.5 eV": 23, "0.75 eV": 27, "1 eV": 26, "1.25 eV": 27, "1.5 eV": 29, "2 eV": 22, "3 eV": 9.9, "5 eV": 4.1}, "colour_CIELAB": {"L*": 80, "a*": -1, "b*": 0, "C*": 1}, "sunlight_absorbed_by_an_opaque_piece_percent": 45, "daylight_through_a_10_nm_film_percent": 22, "width_of_hyperbolic_range_eV": 0.0, "absorption_of_a_small_sphere_in_water_um2_per_um3": {"400 to 700 nm": 17, "700 to 1350 nm": 3.9}, "mean_interband_ε2_from_800_to_2500_nm": 26}, "ground_state": {"method": "r²SCAN", "program": "dft", "energy_above_hull_meV_per_atom": 8, "magnetic_order": "none"}, "notes_on_the_results": {"notes": ["In this method it is a semimetal, whose few free carriers depend on how the Fermi level is smeared. Their plasma energy comes out about 0.6 eV (0.5 along a, 0.8 along b and 0.5 along c), which is too rough to count as a value, and the plasmon gets none either.", "Up to 8 eV, the mean ε₂ of the transitions between bands has local peaks of 29 at 1.5 eV and 3.8 at 6.4 eV. It is already over 1 at 0.3 eV, the lowest energy that is looked at, so no onset is given.", "At 633 nm, by axis, ε is −2.9 + 21i along a, 4.5 + 22i along b and 0.79 + 24i along c. Depending on the polarisation, it reflects 57% along a, 52% along b and 56% along c, a contrast of 5 points.", "The absorption of a small sphere of it in water has no strong, clear peak between 0.5 and 5 eV, but rises to 104 μm² per μm³ by 5 eV. The sphere's plasmon needs ε₁ near −3.5 and a small ε₂.", "From 1.62 eV to 2.25 eV, ε₁ is negative for one polarisation and positive for another. But to count as hyperbolic it has to be larger in size than ε₂ in both, and no such range is 0.05 eV wide. Within that stretch it comes nearest at 2.01 eV, where ε is −3.8 + 20i along a, 4.2 + 22i along b and 0.60 + 23i along c.", "The remaining notes are on the crystal's structure and ground state.", "The ground state's bands, in r²SCAN, touch or overlap only slightly, and that functional can close a real gap."]}, "run_times": {"this_property": ["r²SCAN single point with independent-particle optics (12 atoms, 144 k-points, 72-point k-mesh for the optics, 242 bands, k·p interpolation between the k-points): 4.1 min on 4 vCPUs (AMD EPYC)."]}}